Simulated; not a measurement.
{"formula": "Zr4CAs2N", "space_group": "P-3m1", "property": "electric field gradients and quadrupole couplings", "method": {"name": "r²SCAN", "program": "dft", "known_error": "In our tests on 74 crystals, 83 quadrupole couplings of various elements lay typically 10% from the measured ones, and within 25% four times in five, though small ones can be far off."}, "notes": ["The gradients are for atoms at rest. Vzz is the tensor's principal value of largest size. A coupling is the size of eQVzz/h, for the isotope's tabulated quadrupole moment Q (Stone, IAEA, INDC(NDS)-0833, 2021). A site's number counts its element's sites in the structure's order.", "At Zr1, Zr2, C and N, a coarser mesh of k-points may change the gradient by up to a quarter, or by 0.04 × 10²¹ V/m² where it is small."], "values": {"sites": {"Zr1": {"Vzz_1e21_V_per_m2": -0.5, "asymmetry": 0.0, "isotope": "91Zr", "quadrupole_coupling_size_MHz": 2.12, "highest_NQR_line_MHz": 0.637}, "Zr2": {"Vzz_1e21_V_per_m2": -0.56, "asymmetry": 0.0, "isotope": "91Zr", "quadrupole_coupling_size_MHz": 2.38, "highest_NQR_line_MHz": 0.714}, "C": {"Vzz_1e21_V_per_m2": 0.21, "asymmetry": 0.0}, "As": {"Vzz_1e21_V_per_m2": -2.3, "asymmetry": 0.0, "Vzz_axis": "along c", "isotope": "75As", "quadrupole_coupling_size_MHz": 17.3, "highest_NQR_line_MHz": 8.64}, "N": {"Vzz_1e21_V_per_m2": -0.25, "asymmetry": 0.0, "isotope": "14N", "quadrupole_coupling_size_MHz": 0.125, "highest_NQR_line_MHz": 0.094}}}, "structure": {"cell": {"a": 3.471, "c": 12.402}, "sites": [["Zr", "2d", "1/3", "2/3", 0.101], ["Zr", "2d", "1/3", "2/3", 0.4029], ["C", "1a", 0, 0, 0], ["As", "2d", "1/3", "2/3", 0.7463], ["N", "1b", 0, 0, 0.5]], "relaxed_in": "r²SCAN", "starting_structure": "a calculated one from the Open Quantum Materials Database"}, "ground_state": {"method": "r²SCAN", "program": "dft", "energy_above_hull_meV_per_atom": 92, "magnetic_order": "none"}, "notes_on_the_results": {"notes": ["By Löwdin's projections, As's p orbital along the axis of Vzz holds 1.34 electrons, and the two across it 1.28 each on average. These counts move charge from anions to cations, so they compare only between sites with like neighbours, and to about 0.03 electron. In our tests an imbalance of under 0.2 electron followed the gradient poorly."]}, "run_times": {"this_property": ["r²SCAN single point with electric field gradients, 2 runs (8 atoms): 6 s (1,620 k-points) and 11 s (3,888 k-points) on 16 vCPUs (AMD EPYC).", "r²SCAN single point (8 atoms, 784 k-points): 21 s on 4 vCPUs (Intel Xeon).", "Together these used 5.9 vCPU-minutes."]}}